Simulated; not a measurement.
{"formula": "KCo2S2", "space_group": "I4/mmm", "property": "magnetic moments under pressure", "method": {"name": "r²SCAN, from cells of slightly less and more volume with the shape and atoms relaxed, at 0 K", "program": "dft", "known_error": "In our tests of r²SCAN on three strongly magnetic metals, the net moment's fall with pressure was within 12% of the measured one in two of them, but three times too small in YFe₂, and in 29 crystals whose d ln m/d ln V was 1 or more, another meta-GGA found no magnetic order in half, and typically differed by a factor of two in the rest."}, "notes": ["The remaining notes are on the crystal's structure and ground state.", "r²SCAN can give a metal moments that are too large, or that the real one lacks, and can choose the wrong order.", "r²SCAN puts the magnetic metals Cr, Fe and Co too low in energy beside many of their compounds, so this crystal's energy above the hull may be too high."], "caution": "The crystal's structure or ground state is in some doubt; see the notes after the results.", "structure": {"cell": {"a": 3.668, "c": 13.709}, "sites": [["K", "2a", 0, 0, 0], ["Co", "4d", 0, 0.5, 0.25], ["S", "4e", 0, 0, 0.3549]], "relaxed_in": "r²SCAN", "starting_structure": "a calculated one from the Materials Project"}, "values": {"log_moment_slope_with_log_volume": 0.02, "hydrostatic_bulk_modulus_GPa": 50.9}, "ground_state": {"method": "r²SCAN", "program": "dft", "energy_above_hull_meV_per_atom": 17, "magnetic_order": "antiferromagnetic", "kind_of_order_is_decided_in_this_method": false}, "notes_on_the_results": {"notes": ["With 2% less and more volume (steps of 0.02 in ln V), and the shape and atoms relaxed, in the same magnetic order, the pressure changes by +1.07 and −0.97 GPa, which is a bulk modulus of 50.9 GPa. Each 1% of volume changes a by 0.25% and c by 0.50%.", "The integral of the spin density's size, which is 1.05 μB per atom, changes by −0.05% when squeezed and by +0.04% when stretched, so d ln m/d ln V is 0.02.", "The remaining notes are on the crystal's structure and ground state.", "The magnetic order is undecided, since the lowest states are too close to rank with confidence.", "The Co ions lie on a symmetry axis and, by a rough count from the net moment, may have their d level partly filled, and no run started from a Jahn–Teller distortion that alternates from ion to ion. So r²SCAN could have missed a gap that needs such a distortion, or an order of the orbitals or charges."]}, "run_times": {"this_property": ["r²SCAN relaxation in a fixed cell, 7 runs (10 atoms, 484 k-points, spin-polarised): from 9 s to 16 s (both of those: 1 step) on 16 vCPUs (AMD EPYC), summing to 94 s."]}}